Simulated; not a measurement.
{"formula": "K2ScNp3O12", "space_group": "C2/m", "property": "relaxed structure and formation energy", "method": {"name": "r²SCAN+U (U = 1 eV on Np)", "program": "dft", "known_error": "On 18 oxides and halides of Np and Pu in our tests, each left out of the fit of its elements' energies, it missed measured formation enthalpies by 0.04 eV per atom on average, but, partly against estimated enthalpies, it put some halides 0.05 to 0.27 too low."}, "notes": ["A learned potential took the relaxation's first steps, and DFT finished it. No distortion of lower symmetry was looked for, except any that an order of spins or orbitals brings, so the crystal may be unstable against one.", "The values with spin–orbit coupling rest on a further run, with no atom moved and the spins started along c. All the others leave it out.", "The hull is built from a list of measured and predicted phases of these elements, in the same method. Most of those were relaxed by a learned potential and then loosely by DFT, which in a few left the potential's cell as it was.", "The energies of the metals with a U, and of O₂, F₂ and Cl₂, each have a shift that is fitted to measured formation enthalpies.", "A label such as Np1 counts that element's sites, in the structure's order.", "The formation energy is relative to bcc K, hcp Sc (ferromagnetic in r²SCAN, unlike the real metal; the moments lower that metal by about 40 meV per Sc atom), Np's fitted energy and O₂'s fitted energy.", "Our list of phases has no other structure of this formula, so none was compared.", "The moments on neptunium are the spins alone, without the orbital moment, which opposes the spin and is usually as large or larger. The real moments on neptunium, and their order, may be quite different, or they may vanish.", "Neptunium has no stable isotope, so this crystal is radioactive.", "The formation energy isn't corrected for spin–orbit coupling.", "In our tests on NpO₂ and PuO₂, the gap in r²SCAN+U was 0.9 to 1.4 eV too narrow (against the measured gaps in McCleskey et al., J. Appl. Phys. 113, 013515, 2013).", "With spin–orbit coupling a gap in r²SCAN+U is usually too narrow, so it needn't be nearer the real one than the gap without.", "r²SCAN+U can choose the wrong magnetic order, or give one to a crystal that really has none.", "With a U, an order of the f orbitals can distort a crystal far more than it really does."], "caution": "Some of these results are doubtful; see the notes after them.", "structure": {"cell": {"a": 12.749, "b": 7.864, "c": 7.565, "beta": 121.8}, "sites": [["K", "4i", 0.3507, 0, 0.6755], ["Sc", "2a", 0, 0, 0], ["Np", "2c", 0, 0, 0.5], ["Np", "4e", 0.25, 0.25, 0], ["O", "4i", 0.0623, 0, 0.3175], ["O", "4i", 0.3202, 0, 0.0574], ["O", "8j", 0.1275, 0.183, 0.6752], ["O", "8j", 0.1282, 0.1926, 0.0655]], "relaxed_in": "r²SCAN+U (U = 1 eV on Np)", "before_relaxation": {"source": "a calculated one from the Alexandria database", "space_group": "R-3m", "cell": {"a": 7.908, "c": 18.135}, "sites": [["K", "6c", 0, 0, 0.3522], ["Sc", "3a", 0, 0, 0], ["Np", "9d", 0.5, 0, 0.5], ["O", "18h", 0.1266, 0.8734, 0.1916], ["O", "18h", 0.1291, 0.8709, 0.9366]]}}, "values": {"formation_energy_eV_per_atom": -2.819, "energy_above_hull_meV_per_atom": 92, "band_gap_eV": 1.53, "gap_is_direct": true, "least_direct_gap_eV": 1.53, "density_g_per_cm3": 5.29, "volume_Å3_per_atom": 17.91, "magnetic_order": "antiferromagnetic", "kind_of_order_is_decided_in_this_method": true, "net_moment_μB_per_formula_unit": 0.0, "band_gap_with_spin_orbit_eV": 1.07, "dimensions_of_bonding": 3, "is_polar": false, "nearest_neighbours_Å": {"Np–O": 1.92, "Sc–O": 2.09, "K–O": 3.03}, "neighbours": {"K": "7 O at 3.03 to 3.57 Å [2 more O at 3.76 Å]", "Sc": "6 O (4 at 2.09 and 2 at 2.10 Å) [ScO₆ octahedron, angles 87 to 93°]", "Np1": "6 O (2 at 1.92 and 4 at 2.05 Å) [NpO₆ octahedron]", "Np2": "6 O (2 at 1.92, 2 at 2.11 and 2 at 2.17 Å) [NpO₆ octahedron, uneven bonds]", "O1 and O4": "1 Np at 1.92 Å, 1 Sc at 2.09 to 2.10 Å and 1 K at 3.03 to 3.22 Å", "O2": "2 Np at 2.11 Å (138° apart) and 2 K at 3.11 and 3.57 Å", "O3": "2 Np at 2.05 and 2.17 Å (139° apart) and 1 K at 3.19 Å"}, "shortest_distances_of_other_pairs_Å": {"Sc–Np": 3.74, "K–Np": 3.85, "Np–Np": 3.93}, "lowest_mixture_of_other_formulas": [{"formula": "K2Np2O7", "space_group": "Imma", "share_of_atoms": 0.611, "formation_energy_eV_per_atom": -2.816, "structure_is_from": "Alexandria"}, {"formula": "Sc2NpO6", "space_group": "P4_2/mnm", "share_of_atoms": 0.25, "formation_energy_eV_per_atom": -3.494, "structure_is_from": "Alexandria"}, {"formula": "NpO3", "space_group": "I4/mcm", "share_of_atoms": 0.111, "formation_energy_eV_per_atom": -2.846, "structure_is_by_analogy": true}, {"formula": "O2", "share_of_atoms": 0.028}], "energy_above_that_mixture_meV_per_atom": 92}, "notes_on_the_results": {"notes": ["The crystal's relaxation began in space group R-3m with 18 atoms in the primitive cell, and didn't keep that symmetry.", "Through its 6 O, Sc shares corners with 6 Np. Through its 6 O, each Np shares corners with 2 Sc and 4 Np (Np–O–Np 138 to 139°). That count leaves out K.", "Occupations of the f shells' natural orbitals, out of 1 for each spin, with U = 1 eV on Np: Np1, 0.47, 0.35, 0.34, 0.22, 0.21, 0.20, 0.00 in both spins; Np2, majority 1.00, 0.49, 0.32, 0.27, 0.16, 0.14, 0.10 and minority 0.40, 0.23, 0.20, 0.14, 0.13, 0.10, 0.00. These 5f orbitals are found without spin–orbit coupling, which would mix them, so the real states are combinations of them.", "The electrons with a U may settle in several states, and this is the lowest that a search found in this cell. The orbitals with a U have less symmetry than the starting structure, and the atoms were free to follow.", "The band gap is direct, at Γ. The conduction bands are as low at the zone-boundary point k = (1, 0, −0.5), to within 0.01 eV. Here k is in the reciprocal axes of the conventional cell."]}, "run_times": {"relaxation_and_ground_state": ["The learned potential PET-OMat, first guess at the structure, which DFT may not use (18 atoms): 12 s on 4 vCPUs (AMD EPYC).", "r²SCAN+U single point, 10 runs (18 atoms): from 22 s (3×3×3 k-mesh, light settings) to 1.7 min (3×3×3 k-mesh, spin-polarised) on 4 vCPUs (Intel Xeon), summing to 8.5 min.", "r²SCAN+U single point, 11 runs (spin-polarised): from 29 s (18 atoms, 3×3×3 k-mesh, light settings) to 1.9 min (18 atoms, 5×5×5 k-mesh) on 16 vCPUs, summing to 9.8 min.", "r²SCAN+U search for the lowest filling of the orbitals, 3 runs (18 atoms, 2×2×2 k-mesh, spin-polarised, light settings): 31 s to 7.2 min each on 4 vCPUs (Intel Xeon), summing to 13 min.", "r²SCAN+U relaxation, 2 runs (18 atoms, spin-polarised): 2.2 min (3×3×3 k-mesh, 7 steps) and 4.3 min (4×4×4 k-mesh, 10 steps) on 16 vCPUs (Intel Xeon).", "r²SCAN+U single point with band energies, 3 runs (18 atoms, spin-polarised): from 29 s (24 k-points, bands at 14 k-points) to 2.8 min (5×5×5 k-mesh, bands at 125 k-points) on 16 vCPUs (Intel Xeon), summing to 5.0 min.", "r²SCAN+U+SOC single point with band energies, 2 runs (18 atoms, 24 k-points): 88 s (bands at 14 k-points) and 7.0 min (with a search for the band edges over many further k-points) on 16 vCPUs (Intel Xeon).", "Together these used 9.4 vCPU-hours."]}}